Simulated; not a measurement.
{"formula": "AlIrF6", "space_group": "R-3", "property": "large polarons", "method": {"name": "r²SCAN, by Fröhlich's model and Feynman's solution of it, from the band masses, the Born charges and the vibrations at Γ", "program": "dft", "known_error": "In our tests on six simple semiconductors and halides, the electrons' coupling lay within 20% of the value that follows from measurements in five (listed by Devreese, arXiv:cond-mat/0004497) and was half of it in CuCl (whose measured phonon we took from memory), and holes, edges of d or f bands and compounds of Pb, Bi or Po weren't tested."}, "notes": ["Spin–orbit coupling is left out. Where an edge is made of the levels of Ir, other than s levels, it can change that carrier's mass severalfold, and the other values change with the mass.", "Masses are in electron masses, at the polar phonons' energy from each band edge, and α is the Fröhlich coupling. The model leaves out short-range forces, which can trap a carrier whatever its α.", "Here k is in the reciprocal vectors of the cell that is given.", "The remaining notes are on the crystal's structure and ground state.", "In our tests on compounds of Rh, Ir, Pd, Pt or Au with oxygen or a halogen, the gap in r²SCAN was typically 30 to 50% narrower than HSE06's, which may itself be too wide.", "With spin–orbit coupling a gap in r²SCAN is usually too narrow, so it needn't be nearer the real one than the gap without."], "values": {"electron_frohlich_coupling": 4.68, "electron_polaron_binding_meV": 396, "electron_polaron_mass_m_e": 18, "hole_frohlich_coupling": null, "hole_polaron_binding_meV": null, "hole_polaron_mass_m_e": null, "mean_longitudinal_polar_phonon_meV": 79}, "structure": {"cell": {"a": 4.876, "c": 13.167}, "sites": [["Al", "3a", 0, 0, 0], ["Ir", "3b", 0, 0, 0.5], ["F", "18f", 0.0216, 0.3722, 0.7454]], "relaxed_in": "r²SCAN", "starting_structure": "a calculated one from the Alexandria database"}, "ground_state": {"method": "r²SCAN", "program": "dft", "energy_above_hull_meV_per_atom": 38, "magnetic_order": "none"}, "notes_on_the_results": {"notes": ["ε∞ is 2.58 and ε₀ is 4.64, and 1/ε∞ − 1/ε₀, as a mean over directions, is 0.172. The longitudinal polar modes that screen most lie between 42 and 90 meV.", "Electrons, at the zone-boundary point k = (0, 0.5, 1): the conductivity mass is 4.9, and α uses ⟨√m⟩² = 4.2. Summed over the polar modes, α is 4.68, and with a mean phonon of 79 meV the length √(ħ/2mω) is 3.4 Å. The polaron is bound by 396 meV, and its mass is 18. By direction and band, the masses run from about 2.3 to 6.9 or more, so one mass stands for them only roughly. So heavy a carrier, with so short a length, may really be a small polaron, which this model doesn't describe. The band is no ellipsoid, and by a rough estimate its warping could change the polaron's mass by a tenth to a fifth.", "Holes, at the zone-boundary point k = (0, 0.5, 1): the conductivity mass is 25, and α uses ⟨√m⟩² = 15. Summed over the polar modes, α is 8.77, and with a mean phonon of 79 meV the length √(ħ/2mω) is 1.8 Å. The polaron is bound by 872 meV, and its mass is 1700. With the band's anisotropy, the coupling adds to the polaron's mass, to first order, as α = 10.25 would in a round band. By direction and band, the masses run from about 7.4 to 48 or more, so one mass stands for them only roughly. The polaron's binding and mass are unsure, since so strongly coupled a carrier may well trap itself and hop, which a large polaron's model doesn't describe. Many carriers would lie further from the edge than the band was followed, so the conductivity mass and the polaron's mass are rough. None of these numbers for the holes counts as a value, since in r²SCAN another valley at the zone-boundary point k = (0, 0, 1.5), or a flat stretch of the band, lies within 0.05 eV of their edge, and the model leaves that out.", "Each band within 0.12 eV of an edge is calculated out to 0.4 Å⁻¹ from it, and interpolated smoothly between the calculated directions. The conductivity mass is from the carriers' mean squared speed in those bands, by Boltzmann's weights. Their kT is set to two fifths of the phonons' energy, so that a parabolic band's current would be carried at that energy.", "For the coupling and the range of masses, a band is taken as a parabola in each direction, which understates α and the polaron's mass where it flattens further out. Where it doesn't reach the phonons' energy, the parabola is fitted where it comes nearest to that, and is rough. In the coupling, a split-off band counts by its Boltzmann factor at 300 K, or is left out if it's over 0.04 eV away and flat in some direction. A polaron's mass is the conductivity mass times the factor that Feynman's whole solution gives for the ellipsoid that best fits its band."]}, "run_times": {"this_property": ["r²SCAN DFPT Γ-point phonons, permittivity and Born charges with their ground state (8 atoms, 196 k-points, further k-points of its own for the field's response): 22 s on 16 vCPUs (Intel Xeon).", "r²SCAN single point with band energies, 4 runs (8 atoms, 100 k-points): from 7 s (bands at 10 k-points) to 17 s (bands at 189 k-points) on 4 vCPUs (Intel Xeon), summing to 39 s.", "Together these used 8.5 vCPU-minutes."]}}